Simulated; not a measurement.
{"formula": "InSb3(PO4)6", "space_group": "Pc", "property": "electric field gradients and quadrupole couplings", "method": {"name": "r²SCAN", "program": "dft", "known_error": "In our tests on 74 crystals, 83 quadrupole couplings of various elements lay typically 10% from the measured ones, and within 25% four times in five, though small ones can be far off."}, "notes": ["The gradients are for atoms at rest. Vzz is the tensor's principal value of largest size. A coupling is the size of eQVzz/h, for the isotope's tabulated quadrupole moment Q (Stone, IAEA, INDC(NDS)-0833, 2021). A site's number counts its element's sites in the structure's order.", "Spin–orbit coupling is left out, which can move the gradients at and beside In and Sb. In our tests it moved some heavy elements' by next to nothing, and Bi's in Bi₂Se₃ by over half.", "The remaining notes are on the crystal's structure and ground state.", "The gap in r²SCAN is typically 20 to 30% too narrow, by our tests."], "caution": "Some of these results are doubtful; see the notes after them.", "structure": {"cell": {"a": 8.405, "b": 8.674, "c": 14.408, "beta": 124.67}, "sites": [["In", "2a", 0.0014, 0.2202, 0.002], ["Sb", "2a", 0.2385, 0.2186, 0.7387], ["Sb", "2a", 0.5085, 0.2818, 0.508], ["Sb", "2a", 0.7396, 0.2828, 0.2377], ["P", "2a", 0.1118, 0.1379, 0.4687], ["P", "2a", 0.3479, 0.3694, 0.9783], ["P", "2a", 0.4131, 0.1315, 0.2694], ["P", "2a", 0.6177, 0.3751, 0.7652], ["P", "2a", 0.8308, 0.0051, 0.6206], ["P", "2a", 0.9124, 0.4976, 0.6313], ["O", "2a", 0.0657, 0.0287, 0.9407], ["O", "2a", 0.1119, 0.4203, 0.6843], ["O", "2a", 0.2003, 0.1729, 0.5938], ["O", "2a", 0.2102, 0.3775, 0.0125], ["O", "2a", 0.2166, 0.1871, 0.1781], ["O", "2a", 0.2598, 0.1823, 0.4416], ["O", "2a", 0.2763, 0.2496, 0.8834], ["O", "2a", 0.3728, 0.4755, 0.434], ["O", "2a", 0.405, 0.0359, 0.8041], ["O", "2a", 0.4777, 0.3324, 0.7977], ["O", "2a", 0.5083, 0.2313, 0.377], ["O", "2a", 0.5086, 0.3511, 0.6367], ["O", "2a", 0.5538, 0.3164, 0.0754], ["O", "2a", 0.56, 0.1333, 0.236], ["O", "2a", 0.6383, 0.0869, 0.5834], ["O", "2a", 0.643, 0.4477, 0.2853], ["O", "2a", 0.7635, 0.3666, 0.5727], ["O", "2a", 0.8018, 0.2855, 0.8302], ["O", "2a", 0.8277, 0.054, 0.0224], ["O", "2a", 0.8609, 0.121, 0.2054], ["O", "2a", 0.8747, 0.3844, 0.0461], ["O", "2a", 0.909, 0.4365, 0.2308], ["O", "2a", 0.9352, 0.2474, 0.3994], ["O", "2a", 0.9997, 0.1179, 0.6959]], "relaxed_in": "r²SCAN", "starting_structure": "a calculated one from the Materials Project"}, "values": {"sites": {"In": {"Vzz_1e21_V_per_m2": -4.35, "asymmetry": 0.87, "isotope": "115In", "quadrupole_coupling_size_MHz": 81.2, "highest_NQR_line_MHz": 12.7}, "Sb1": {"Vzz_1e21_V_per_m2": 3.63, "asymmetry": 0.15, "Vzz_axis": "at 25° to its shortest bond (to O)", "isotope": "121Sb", "quadrupole_coupling_size_MHz": 47.7, "highest_NQR_line_MHz": 14.2}, "Sb2": {"Vzz_1e21_V_per_m2": 3.38, "asymmetry": 0.05, "Vzz_axis": "at 72° to its shortest bond (to O)", "isotope": "121Sb", "quadrupole_coupling_size_MHz": 44.4, "highest_NQR_line_MHz": 13.3}, "Sb3": {"Vzz_1e21_V_per_m2": -3.22, "asymmetry": 0.75, "Vzz_axis": "at 23° to its shortest bond (to O)", "isotope": "121Sb", "quadrupole_coupling_size_MHz": 42.3, "highest_NQR_line_MHz": 11.6}, "P1": {"Vzz_1e21_V_per_m2": -3.73, "asymmetry": 0.32}, "P2": {"Vzz_1e21_V_per_m2": -3.68, "asymmetry": 0.17}, "P3": {"Vzz_1e21_V_per_m2": -3.26, "asymmetry": 0.33}, "P4": {"Vzz_1e21_V_per_m2": -3.7, "asymmetry": 0.5}, "P5": {"Vzz_1e21_V_per_m2": -3.88, "asymmetry": 0.05}, "P6": {"Vzz_1e21_V_per_m2": -3.34, "asymmetry": 0.45}, "O1": {"Vzz_1e21_V_per_m2": 10.3, "asymmetry": 0.23, "isotope": "17O", "quadrupole_coupling_size_MHz": 6.35, "highest_NQR_line_MHz": 1.88}, "O2": {"Vzz_1e21_V_per_m2": 13.5, "asymmetry": 0.32, "isotope": "17O", "quadrupole_coupling_size_MHz": 8.35, "highest_NQR_line_MHz": 2.46}, "O3": {"Vzz_1e21_V_per_m2": 14.9, "asymmetry": 0.1, "isotope": "17O", "quadrupole_coupling_size_MHz": 9.21, "highest_NQR_line_MHz": 2.76}, "O4": {"Vzz_1e21_V_per_m2": 9.69, "asymmetry": 0.34, "isotope": "17O", "quadrupole_coupling_size_MHz": 6.0, "highest_NQR_line_MHz": 1.76}, "O5": {"Vzz_1e21_V_per_m2": 9.98, "asymmetry": 0.23, "isotope": "17O", "quadrupole_coupling_size_MHz": 6.18, "highest_NQR_line_MHz": 1.83}, "O6": {"Vzz_1e21_V_per_m2": 13.6, "asymmetry": 0.41, "isotope": "17O", "quadrupole_coupling_size_MHz": 8.39, "highest_NQR_line_MHz": 2.44}, "O7": {"Vzz_1e21_V_per_m2": 13.7, "asymmetry": 0.31, "isotope": "17O", "quadrupole_coupling_size_MHz": 8.46, "highest_NQR_line_MHz": 2.49}, "O8": {"Vzz_1e21_V_per_m2": 13.1, "asymmetry": 0.43, "isotope": "17O", "quadrupole_coupling_size_MHz": 8.08, "highest_NQR_line_MHz": 2.34}, "O9": {"Vzz_1e21_V_per_m2": 13.4, "asymmetry": 0.29, "isotope": "17O", "quadrupole_coupling_size_MHz": 8.27, "highest_NQR_line_MHz": 2.44}, "O10": {"Vzz_1e21_V_per_m2": 13.4, "asymmetry": 0.45, "isotope": "17O", "quadrupole_coupling_size_MHz": 8.28, "highest_NQR_line_MHz": 2.39}, "O11": {"Vzz_1e21_V_per_m2": 13.9, "asymmetry": 0.25, "isotope": "17O", "quadrupole_coupling_size_MHz": 8.62, "highest_NQR_line_MHz": 2.55}, "O12": {"Vzz_1e21_V_per_m2": 13.6, "asymmetry": 0.15, "isotope": "17O", "quadrupole_coupling_size_MHz": 8.39, "highest_NQR_line_MHz": 2.5}, "O13": {"Vzz_1e21_V_per_m2": 13.6, "asymmetry": 0.21, "isotope": "17O", "quadrupole_coupling_size_MHz": 8.42, "highest_NQR_line_MHz": 2.51}, "O14": {"Vzz_1e21_V_per_m2": 13.5, "asymmetry": 0.41, "isotope": "17O", "quadrupole_coupling_size_MHz": 8.35, "highest_NQR_line_MHz": 2.43}, "O15": {"Vzz_1e21_V_per_m2": 13.2, "asymmetry": 0.42, "isotope": "17O", "quadrupole_coupling_size_MHz": 8.18, "highest_NQR_line_MHz": 2.38}, "O16": {"Vzz_1e21_V_per_m2": 13.1, "asymmetry": 0.43, "isotope": "17O", "quadrupole_coupling_size_MHz": 8.13, "highest_NQR_line_MHz": 2.36}, "O17": {"Vzz_1e21_V_per_m2": 13.9, "asymmetry": 0.26, "isotope": "17O", "quadrupole_coupling_size_MHz": 8.59, "highest_NQR_line_MHz": 2.54}, "O18": {"Vzz_1e21_V_per_m2": 9.71, "asymmetry": 0.3, "isotope": "17O", "quadrupole_coupling_size_MHz": 6.01, "highest_NQR_line_MHz": 1.77}, "O19": {"Vzz_1e21_V_per_m2": 9.61, "asymmetry": 0.24, "isotope": "17O", "quadrupole_coupling_size_MHz": 5.95, "highest_NQR_line_MHz": 1.76}, "O20": {"Vzz_1e21_V_per_m2": 14.0, "asymmetry": 0.3, "isotope": "17O", "quadrupole_coupling_size_MHz": 8.68, "highest_NQR_line_MHz": 2.56}, "O21": {"Vzz_1e21_V_per_m2": 10.2, "asymmetry": 0.25, "isotope": "17O", "quadrupole_coupling_size_MHz": 6.34, "highest_NQR_line_MHz": 1.88}, "O22": {"Vzz_1e21_V_per_m2": 12.8, "asymmetry": 0.39, "isotope": "17O", "quadrupole_coupling_size_MHz": 7.95, "highest_NQR_line_MHz": 2.32}, "O23": {"Vzz_1e21_V_per_m2": 13.2, "asymmetry": 0.41, "isotope": "17O", "quadrupole_coupling_size_MHz": 8.17, "highest_NQR_line_MHz": 2.37}, "O24": {"Vzz_1e21_V_per_m2": 14.6, "asymmetry": 0.14, "isotope": "17O", "quadrupole_coupling_size_MHz": 9.03, "highest_NQR_line_MHz": 2.7}}}, "ground_state": {"method": "r²SCAN", "program": "dft", "energy_above_hull_meV_per_atom": 0, "magnetic_order": "none"}, "notes_on_the_results": {"notes": ["By Löwdin's projections, Sb1's p orbital along the axis of Vzz holds 0.54 electrons, and the two across it 0.55 each on average; Sb2's p orbital along the axis of Vzz holds 0.54 electrons, and the two across it 0.56 each on average; Sb3's p orbital along the axis of Vzz holds 0.56 electrons, and the two across it 0.55 each on average. These counts move charge from anions to cations, so they compare only between sites with like neighbours, and to about 0.03 electron. In our tests an imbalance of under 0.2 electron followed the gradient poorly.", "Where the asymmetry is near 1, Vzz's sign and axis say little."]}, "run_times": {"this_property": ["r²SCAN single point with electric field gradients (68 atoms, 54 k-points): 51 s on 16 vCPUs (AMD EPYC).", "r²SCAN single point (68 atoms, 54 k-points): 1.7 min on 16 vCPUs (AMD EPYC).", "Together these used 41 vCPU-minutes."]}}